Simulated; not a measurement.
{"formula": "La4Ni3O10", "space_group": "Cmce", "property": "a calculation that gave no result", "of": "relaxed structure and ground state", "method": {"name": "BEEF-vdW", "program": "VASP 6.6.1", "in_general": "The crystal is relaxed with density functional theory in VASP, a plane-wave PAW code, using BEEF-vdW, a nonlocal van der Waals functional that was trained on molecules, solids and surfaces, with spin. DFT starts from a learned potential's guess (PET-MAD or PET-OMat) where that lies near the starting structure, and from the starting structure too where the guess goes far. A few collinear magnetic orders are tried wherever a moment survives, and the relaxation keeps the starting symmetry unless such an order lowers it. All this is at 0 K, for perfectly ordered crystals, without zero-point energy, spin–orbit coupling or a Hubbard U. VASP gives the energies, forces and stresses, and our own optimiser moves the atoms and the cell, with the stress corrected for the finite cutoff."}, "notes": ["Its times may leave out other runs that it had begun."], "structure": {"relaxed_in": null, "starting_structure": "a measured one from the Crystallography Open Database", "before_relaxation": {"space_group": "Cmce", "cell": {"a": 5.413, "b": 27.96, "c": 5.462}, "sites": [["La", "8f", 0, 0.0674, 0.4985], ["La", "8f", 0, 0.1997, 0.4908], ["Ni", "4a", 0, 0, 0], ["Ni", "8f", 0, 0.138, 0.9963], ["O", "8e", 0.25, 0.0057, 0.25], ["O", "8e", 0.25, 0.1338, 0.25], ["O", "8e", 0.25, 0.3549, 0.25], ["O", "8f", 0, 0.0689, 0.9553], ["O", "8f", 0, 0.2147, 0.0301]]}}, "notes_on_the_results": {"notes": ["It was stopped before it finished."]}, "run_times": {"this_calculation": ["VASP, BEEF-vdW relaxation, with its SCF unconverged (34 atoms, 60 k-points, spin-polarised): 4.7 h on 32 vCPUs (AMD EPYC).", "VASP, check of an input that wasn't run, unfinished: 2 s on 32 vCPUs (AMD EPYC).", "VASP, BEEF-vdW relaxation, 4 runs (34 atoms, spin-polarised): from 2.7 h (60 k-points, 4 steps) to 8.8 h (60 k-points, 11 steps) on 32 vCPUs, summing to 19 h.", "VASP, BEEF-vdW single point, 24 runs: from 9.3 min (34 atoms, 30 k-points, light settings) to 8.2 h (68 atoms, 24 k-points, spin-polarised, light settings) on 32 vCPUs, summing to 40 h.", "VASP, BEEF-vdW single point, unfinished, 7 runs (68 atoms, spin-polarised, light settings): from 10 h (24 k-points) to 10 h (30 k-points) on 32 vCPUs (AMD EPYC), summing to 70 h.", "The learned potential PET-OMat, finite-difference Hessian to precondition DFT's relaxation, 2 runs (34 atoms): 16 to 18 s each on 4 vCPUs.", "Together these used 4262 vCPU-hours."]}}